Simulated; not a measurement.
{"formula": "HfNi2Si2", "space_group": "I4/mmm", "property": "surface energy and work function", "of": {"face": "(1 0 1)", "terminations": ["Hf, with Ni at 0.87 Å beneath it as cut", "Ni, with Si at 0.45 Å beneath it as cut"]}, "method": {"name": "r²SCAN on a slab", "program": "dft", "known_error": "In our r²SCAN tests, work functions were 0.2 eV too low on average and up to 0.7 (37 faces of 16 crystals), and five elements' mean surface energies within 21% of measurement; compounds' are untested."}, "notes": ["The slab has no spin, so any moment that Ni would take up at the face is left out.", "The surface stress is rough: in our test on one face of a metal, it went from 0.8 to 1.9 N/m with the mesh and the thickness.", "The slab's two sides differ, so its energy and stress are their means, and any pair of numbers is in the order of the terminations.", "The slab is bare and stoichiometric. A learned potential (PET-OMat) chose its cut and starting positions, from which r²SCAN relaxed it, with its middle held. A reconstruction may have been missed, and no other thickness was tried.", "The values leave out spin–orbit coupling."], "structure": {"cell": {"a": 3.727, "c": 9.607}, "sites": [["Hf", "2a", 0, 0, 0], ["Ni", "4d", 0, 0.5, 0.25], ["Si", "4e", 0, 0, 0.3802]], "relaxed_in": "r²SCAN", "starting_structure": "a calculated one from the Materials Project", "slab": {"atoms": 25, "thickness_A": 17.4, "surface_cell": {"a": 3.73, "b": 5.48, "gamma": 109.9}}}, "values": {"mean_surface_energy_J_per_m2": 2.37, "work_function_eV": [3.45, 4.93], "mean_tensile_surface_stress_averaged_over_directions_N_per_m": 0.8, "outer_atoms_move_out_from_slab_middle_A": [{"Hf": -0.35}, {"Ni": -0.29}]}, "ground_state": {"method": "r²SCAN", "program": "dft", "energy_above_hull_meV_per_atom": 0, "magnetic_order": "none"}, "notes_on_the_results": {"notes": ["The cut breaks 20.8 Hf–Ni (3.04 Å), 20.8 Hf–Si (2.88 Å), 10.4 Ni–Ni (2.64 Å), 10.4 Ni–Si (2.24 Å) and 5.2 Hf–Hf (3.73 Å) bonds per nm², for the two new faces together.", "Another cut of this face gives 2.33 J/m²."]}, "run_times": {"this_property": ["The learned potential PET-OMat, first guess at the structure, which DFT may not use (5 atoms): 7 s on 4 vCPUs (Intel Xeon).", "The learned potential PET-OMat, screening and relaxations of candidate slabs, 3 runs (at most 112 atoms): from 28 s (1 face) to 98 s (13 faces) on 16 vCPUs, summing to 2.6 min.", "r²SCAN relaxation in a fixed cell, 5 runs (cell with vacuum, 5 steps): from 16 s (15 atoms, 100 k-points) to 96 s (50 atoms, 40 k-points) on 16 vCPUs (AMD EPYC), summing to 4.4 min.", "r²SCAN single point, 5 runs: from 33 s (10 atoms, 1,680 k-points) to 1.8 min (50 atoms, 90 k-points, cell with vacuum) on 16 vCPUs (AMD EPYC), summing to 5.8 min.", "r²SCAN single point, 5 runs: from 43 s (5 atoms, 3,150 k-points) to 93 s (10 atoms, 1,710 k-points) on 4 vCPUs, summing to 5.9 min.", "Together these used 3.8 vCPU-hours.", "These runs were for 5 cuts of its faces together."]}}